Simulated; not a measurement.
{"formula": "Ba2PoF2", "space_group": "I4/mmm", "property": "electric field gradients and quadrupole couplings", "method": {"name": "r²SCAN+rVV10", "program": "dft", "known_error": "In our tests on 74 crystals, 83 quadrupole couplings of various elements lay typically 10% from the measured ones, and within 25% four times in five, though small ones can be far off."}, "notes": ["The gradients are for atoms at rest. Vzz is the tensor's principal value of largest size. A coupling is the size of eQVzz/h, for the isotope's tabulated quadrupole moment Q (Stone, IAEA, INDC(NDS)-0833, 2021).", "Spin–orbit coupling is left out, which can move the gradients at and beside Po. In our tests it moved some heavy elements' by next to nothing, and Bi's in Bi₂Se₃ by over half.", "We haven't compared a gradient at Po with measurement, so the known error doesn't cover it.", "The remaining notes are on the crystal's structure and ground state.", "Nearly all the compounds of Po from which the hull is built are copies of like elements' compounds, so a missing competing phase is likelier than usual.", "Without spin–orbit coupling, the gap in r²SCAN+rVV10 of a compound of Pb, Bi or Po can be far wider than the real one, as it is in PbTe and Bi₂Te₃.", "With spin–orbit coupling a gap in r²SCAN+rVV10 is usually too narrow, so it needn't be nearer the real one than the gap without."], "structure": {"cell": {"a": 4.429, "c": 13.908}, "sites": [["Ba", "4e", 0, 0, 0.3539], ["Po", "2a", 0, 0, 0], ["F", "4d", 0, 0.5, 0.25]], "relaxed_in": "r²SCAN+rVV10", "starting_structure": "a guess, made by putting other elements into another crystal's structure, with its cell estimated from like compounds, by learned potentials and a fit to DFT's volumes"}, "values": {"sites": {"Ba": {"Vzz_1e21_V_per_m2": 5.38, "asymmetry": 0.0, "Vzz_axis": "along c", "isotope": "137Ba", "quadrupole_coupling_size_MHz": 30.7, "highest_NQR_line_MHz": 15.3}, "Po": {"Vzz_1e21_V_per_m2": 6.88, "asymmetry": 0.0}, "F": {"Vzz_1e21_V_per_m2": 0.107, "asymmetry": 0.0}}}, "ground_state": {"method": "r²SCAN+rVV10", "program": "dft", "energy_above_hull_meV_per_atom": 0, "magnetic_order": "none"}, "run_times": {"this_property": ["r²SCAN+rVV10 single point with electric field gradients (5 atoms, 288 k-points): 12 s on 4 vCPUs (AMD EPYC)."]}}